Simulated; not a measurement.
{"formula": "LaCu3O4", "space_group": "Pm-3n", "property": "magnetic ordering temperature, exchange couplings and magnons", "method": {"name": "r²SCAN linear response, with a classical Monte Carlo", "program": "The DFT code and UppASD 6.0.2"}, "notes": ["These values belong to the calculated collinear order, which may well not be the real one, and another order would have others.", "The spins are turned slightly, with all the electrons free to relax, and the energy is mapped on E = −Σ J e·e over pairs of unit vectors, so a positive J favours parallel spins.", "The response leaves out the U with which the crystal was relaxed.", "The model leaves out anisotropy, which can hold a collinear order against a small gain.", "The Curie–Weiss temperature is much rougher than an ordering temperature, and can have the wrong sign where couplings compete.", "A coupling's neighbours are the number of such pairs that an atom of its first site has, on average.", "The remaining notes are on the crystal's structure and ground state.", "r²SCAN+U can choose the wrong magnetic order, or give one to a crystal that really has none."], "caution": "Some of these results are doubtful; see the notes after them.", "structure": {"cell": {"a": 5.763}, "sites": [["La", "2a", 0, 0, 0], ["Cu", "6c", 0.25, 0, 0.5], ["O", "8e", 0.25, 0.25, 0.25]], "relaxed_in": "r²SCAN+U (U = 3 eV on Cu)", "starting_structure": "a calculated one from the Alexandria database"}, "values": {"curie_temperature_K": null, "mean_field_temperature_K": null, "curie_weiss_temperature_K": 24, "model_keeps_the_order": false, "magnon_bandwidth_meV": null, "mean_spins_with_what_they_induce_μB": {"Cu": 0.67}, "chief_couplings": [{"pair": "Cu–Cu", "distance_Å": 2.88, "neighbours": 2, "J_meV": -6.57}, {"pair": "Cu–Cu", "distance_Å": 3.53, "neighbours": 8, "J_meV": 5.52}, {"pair": "Cu–Cu", "distance_Å": 5.39, "neighbours": 16, "J_meV": 0.29}, {"pair": "Cu–Cu", "distance_Å": 5.76, "neighbours": 4, "J_meV": -2.49}, {"pair": "Cu–Cu", "distance_Å": 5.76, "neighbours": 2, "J_meV": 0.2}, {"pair": "Cu–Cu", "distance_Å": 6.44, "neighbours": 4, "J_meV": -2.93}, {"pair": "Cu–Cu", "distance_Å": 6.44, "neighbours": 4, "J_meV": -0.08}, {"pair": "Cu–Cu", "distance_Å": 6.76, "neighbours": 8, "J_meV": -0.99}, {"pair": "Cu–Cu", "distance_Å": 11.88, "neighbours": 4, "J_meV": 0.95}, {"pair": "Cu–Cu", "distance_Å": 11.88, "neighbours": 12, "J_meV": 0.01}]}, "ground_state": {"method": "r²SCAN+U", "program": "dft", "energy_above_hull_meV_per_atom": 79, "magnetic_order": "ferromagnetic", "kind_of_order_is_decided_in_this_method": false}, "notes_on_the_results": {"notes": ["An oxide or a halide without a gap is often a false metal, whose couplings can be far from the real crystal's.", "In this calculation it is a metal. The moment on O (0.19 μB) counts as induced, and not as a spin. Induced moments are by Hirshfeld's partitioning.", "All of one atom's couplings add up to: Cu +6.21 meV. The model fades them out between 12 and 24 Å, and each sum is of the faded ones, though the chief couplings are given whole.", "Cooled in UppASD, the model ends in a spiral with a period of about 10 Å, 7.6 meV per spin below this order. That gain is 71.0% of the cooled state's energy. In that state the Cu–Cu pairs at 3.53 Å that are parallel in this order have a mean cosine of +0.30, and the Cu–Cu pairs at 6.44 Å that are parallel in this order have a mean cosine of −0.22.", "In a classical Monte Carlo (UppASD) the cooled state orders at 28 K, against 82 K in mean field. Since that state isn't the collinear order that was calculated, neither of its temperatures is given as a value. Couplings from small turns may not hold so far from the calculated order, so they suggest only that turning some spins would lower it. Moments this small change their size as they turn, which the model leaves out, so the temperatures may be wrong by a factor of two or more.", "The response is on a k-mesh of 500 points, with a smearing of 0.1 eV.", "A metal's distant couplings converge slowly. In our test on 142 metals of up to 16 atoms, by the force theorem, a k-mesh 1.5 times as fine, with the couplings faded out by 36 Å, changed the mean-field temperature by a median 1%. It changed those stiffnesses and magnon speeds that we would give as values by a median 3%, and one in ten by over 14%, and it reversed the order's stability against small turns in 9 of the metals.", "The remaining notes are on the crystal's structure and ground state.", "The magnetic order is undecided, since the lowest states are too close to rank with confidence.", "The crystal comes out as a metal with its U, which suits insulators: a U favours moments, and an order of charges or orbitals that would open a gap can be missed."]}, "run_times": {"this_property": ["r²SCAN single point (16 atoms, 5×5×5 k-mesh, spin-polarised, light settings): 17 s on 4 vCPUs (AMD EPYC).", "r²SCAN single point with exchange couplings (16 atoms, 500 k-points, spin-polarised): 8.6 min on 8 vCPUs (Intel Xeon).", "UppASD, classical Heisenberg Monte Carlo temperature scan with the model's ground state (6 spins and 5,448 couplings per cell, supercells of some thousands of spins): 4.8 min on 4 vCPUs (AMD EPYC).", "Together these used 89 vCPU-minutes."]}}